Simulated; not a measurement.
{"formula": "NbMnPt2", "space_group": "P4/mmm", "property": "Bader charges", "method": {"name": "r²SCAN, with Bader's analysis of the density", "program": "our DFT code", "known_error": "In our tests on over 100 crystals, our DFT code's and VASP's mean charges of an element differed by 0.01 e in the median, and by about 0.3 e at most, in perchlorates, where our DFT code's match a calculation with all the electrons."}, "notes": ["A Bader charge is not an oxidation state: in a salt it's usually smaller, and in an alloy it also counts how the atoms share the space.", "Our own script averages the atoms' charges, and gives any maximum of the density on a bond between two like atoms of a non-metal or metalloid to those atoms.", "Electrons between the atoms, as in an electride, count as an atom's unless the density has a maximum there.", "The values leave out spin–orbit coupling.", "The remaining notes are on the crystal's structure and ground state.", "r²SCAN can give a metal moments that are too large, or that the real one lacks, and can choose the wrong order."], "structure": {"cell": {"a": 3.917, "c": 3.969}, "sites": [["Nb", "1a", 0, 0, 0], ["Mn", "1c", 0.5, 0.5, 0], ["Pt", "2e", 0, 0.5, 0.5]], "relaxed_in": "r²SCAN", "starting_structure": "a calculated one from the Alexandria database"}, "values": {"mean_charges_e": {"Nb": 1.32, "Mn": 0.65, "Pt": -0.99}, "mean_basin_volumes_Å3": {"Nb": 12.9, "Mn": 10.8, "Pt": 18.6}}, "ground_state": {"method": "r²SCAN", "program": "our DFT code", "energy_above_hull_meV_per_atom": 115, "magnetic_order": "ferrimagnetic"}, "run_times": {"this_property": ["Our DFT code, r²SCAN single point with Bader charges (4 atoms, 3,528 k-points, spin-polarised): 86 s on 4 vCPUs (AMD EPYC)."]}}